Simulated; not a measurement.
{"formula": "GdN", "space_group": "Fm-3m", "property": "the band gap in LAK, TASK, mTASK or HLE17, semilocal stand-ins for a hybrid", "method": {"name": "a meta-GGA made for gaps, starting from the crystal as relaxed in r²SCAN", "program": "VASP 6.6.1", "settings": {"functional": "TASK"}, "run_in": "TASK", "in_general": "Each meta-GGA is self-consistent on the ground state's structure and magnetic order, without spin–orbit coupling. In our tests against measured gaps, mean errors for s–p semiconductors and wide-gap insulators were: TASK +0.1 and −0.5 eV, mTASK +0.4 and +0.5, LAK −0.2 and −2.4, HLE17 −0.3 and −1.7, and r²SCAN −0.6 and −2.5. All were low for oxides with empty d shells, and TASK averaged −0.7 in oxides and fluorides. VASP gives the levels, and our own scripts find the band edges. Any check in GPAW calls Libxc through a wrapper of our own for LAK and HLE17, and makes some of its PAW files afresh.", "caveats": ["In an insulator, potentials of this kind put the f levels of Gd too near the Fermi level. So a real gap that involves them usually comes out too small, and is often missing where the shell holds electrons."]}, "notes": ["In an insulator, potentials of this kind put the f levels of Gd too near the Fermi level. So a real gap that involves them usually comes out too small, and is often missing where the shell holds electrons."], "values": {"band_gap_in_TASK_in_eV": 0, "excess_of_the_least_direct_gap_over_the_band_gap_in_TASK_in_eV": null}, "structure": {"cell": {"a": 4.974}, "sites": [["Gd", "4a", 0, 0, 0], ["N", "4b", 0.5, 0.5, 0.5]], "relaxed_in": "r²SCAN", "starting_structure": "a measured one from the Crystallography Open Database"}, "notes_on_the_results": {"notes": ["Band gap in TASK, by VASP, on the structure and in the magnetic order that r²SCAN gave: none, as the valence and conduction bands overlap, by at least 0.39 eV. It is a half-metal, with a gap of 2.23 eV in the minority spin. It keeps the ground state's symmetry and order of moments, so a gapped state with the orbitals or the charges ordered otherwise would be missed.", "Band gap in r²SCAN itself, by our DFT code in the ground state: none, as the valence and conduction bands overlap, by at least 0.47 eV.", "Moments within atomic spheres in TASK: Gd 7.00 μB (r²SCAN has 6.93), N 0.23 μB (r²SCAN has 0.14)."]}, "run_times": {"this_calculation": ["VASP, TASK ground state and band-edge search, including its r²SCAN start (2 atoms, 9×9×9 k-mesh, spin-polarised): 5.5 min on 16 vCPUs (AMD EPYC)."]}}